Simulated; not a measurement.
{"formula": "TmAl3(BO3)4", "space_group": "R32", "property": "second-order optical susceptibility", "method": {"name": "r²SCAN perturbation theory to third order, for the electrons at low frequency with the ions held", "program": "Our DFT code, with our own scripts for the figures over directions", "known_error": "In our tests on 17 crystals with gaps over 1.5 eV in r²SCAN, a main entry was typically 15% from the one measured with infrared light and at worst 3 times it, in NaNO₂, and small entries were far rougher."}, "notes": ["The response has local fields but no excitons, and keeps r²SCAN's own gap, which is about 6.5 eV on its k-mesh, though a mesh can miss the band edges.", "d is half of χ⁽²⁾, in Voigt's notation with x along a and z along c. Symmetry, and Kleinman's at low frequency, gives the entries that aren't listed, and all change sign in the inverted crystal.", "A powder's d is Kurtz and Perry's root mean square over orientations, which ignores phase matching. The largest d is a size, without its sign.", "The tests that give the known error had no compound of Tm.", "The remaining notes are on the crystal's structure and ground state.", "Tm is calculated as trivalent, with its 4f electrons held in the core, so their moment and levels are left out. Its PAW file is pslibrary's, regenerated with an added f projector that was set by agreement with VASP.", "Tm's empty 4f level may really lie below the conduction band, and narrow the gap.", "The gap in r²SCAN is usually too narrow, unless a real 4f level lies inside it."], "values": {"powder_d_pm_per_V": 1.17, "largest_d_with_pump_and_harmonic_polarised_alike_pm_per_V": 1.69, "light_polarised_for_that_d": "along a", "d_pm_per_V": {"d11": -1.69}, "refractive_indices_for_light_polarised": {"across c": 1.775, "along c": 1.702}, "miller_ratio_pm_per_V": 0.132}, "structure": {"cell": {"a": 9.261, "c": 7.19}, "sites": [["Tm", "3a", 0, 0, 0], ["Al", "9d", 0.4445, 0, 0], ["B", "3b", 0, 0, 0.5], ["B", "9e", 0.5562, 0, 0.5], ["O", "9e", 0.1488, 0, 0.5], ["O", "9e", 0.408, 0, 0.5], ["O", "18f", 0.0327, 0.8173, 0.186]], "relaxed_in": "r²SCAN", "starting_structure": "a measured one from the Crystallography Open Database"}, "ground_state": {"method": "r²SCAN", "program": "our DFT code", "energy_above_hull_meV_per_atom": 0, "magnetic_order_without_4f_moments": "none"}, "notes_on_the_results": {"notes": ["Miller's ratio is the powder's d over the cube of the mean linear susceptibility. The run bounds its own numerical error at 0.02 pm/V in an entry of d."]}, "run_times": {"this_property": ["Our DFT code, r²SCAN DFPT Raman tensors and χ⁽²⁾ with their ground state (20 atoms, 3×3×3 k-mesh, 4×4×4 k-mesh for the field's response in a reduced basis): 6.5 min on 16 vCPUs (Intel Xeon)."]}}